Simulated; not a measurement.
{"formula": "YMn4Ga8", "space_group": "I4/mmm", "property": "a calculation that gave no result", "of": {"calculation": "magnetocrystalline anisotropy", "settings": {"functional": "r2SCAN", "self-consistent": false}}, "method": {"name": "magnetocrystalline anisotropy, for the crystal as relaxed in r²SCAN", "program": "dft"}, "notes": ["The remaining notes are on the crystal's structure and ground state.", "A non-collinear magnetic order, of which none was calculated, may be lower.", "r²SCAN can give a metal moments that are too large, or that the real one lacks, and can choose the wrong order."], "caution": "The crystal's structure or ground state is in some doubt; see the notes after the results.", "structure": {"cell": {"a": 8.827, "c": 5.311}, "sites": [["Y", "2a", 0, 0, 0], ["Mn", "8f", 0.25, 0.25, 0.25], ["Ga", "8i", 0.3397, 0, 0], ["Ga", "8j", 0.2704, 0.5, 0]], "relaxed_in": "r²SCAN", "starting_structure": "a calculated one from the Alexandria database"}, "ground_state": {"method": "r²SCAN", "program": "dft", "energy_above_hull_meV_per_atom": 48, "magnetic_order": "antiferromagnetic"}, "notes_on_the_results": {"notes": ["The anisotropy is not settled, since the spins' response to spin–orbit coupling comes out unstable. An unstable response may be the method's fault, or the calculated collinear order may be no minimum.", "The remaining notes are on the crystal's structure and ground state.", "In its magnetic order, a distortion shifts atoms by up to 0.05 Å, which is averaged out in the structure that is given."]}, "run_times": {"this_calculation": ["r²SCAN single point with force-theorem magnetic anisotropy, stopped by an error, 2 runs (26 atoms, 128 k-points, spin-polarised): 13 to 17 min each on 16 vCPUs (Intel Xeon).", "r²SCAN single point with force-theorem magnetic anisotropy, stopped by an error (26 atoms, 128 k-points, spin-polarised): 12 min on 32 vCPUs (Intel Xeon).", "Together these used 15 vCPU-hours."]}}